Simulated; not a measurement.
{"material": "amorphous SiO₂/largely crystalline HfO₂ with an oxide layer of 75% Sr and 25% Sn", "family": "dipole layers between amorphous silica and largely crystalline hafnia", "design": {"dopant": "Sr", "codopant": "Sn", "share": 25}, "added_cations_1e14_per_cm2": {"Sn": 1.81, "Sr": 5.44}, "method": "Learned potentials made this structure. NEP89 quenched the two films, and PET-MAD relaxed them, and then, with every mass set to 25 u, melted the middle of the stack at 5000 K, held it at 3200 K for 4.5 ps, cooled it to 1400 K in 9 ps and then to 100 K, and relaxed it. r²SCAN at 500 eV (PAW, Γ point, dipole correction) then relaxed it for up to 12 steps, towards 0.12 eV/Å. Atoms tagged 0 stayed where the potentials put them, and those tagged 2 moved as one body. The undoped stacks' and crystalline oxides' values were calculated beforehand in the DFT code, with the same PAW files. A threshold shift is the vacuum step of a blank, which is the same stack with a layer of HfO₂, less this stack's.", "check_against_measurements": "This method missed its check: for six elements, differences between mean shifts were 0.32 V off, where 0.25 was allowed and predicting no change gives 0.44. That supports a large change's direction, and not its size. The other quantities are unchecked. No measured shift was compared for Sn. Measured with Sr alone, in other stacks: the most negative of five caps of unknown dose (Kirsch et al., Applied Physics Letters, 2008), whose shifts were 0.25 to 0.6 V in size (Sivasubramani et al., VLSI Symposium 2007).", "limits": "There is no silicon channel, gate metal or fixed charge, and the layer was put at the interface by hand. The potentials have no explicit long-range electrostatics. PET-MAD's energies favour large dipoles more than r²SCAN's do, so it probably exaggerates differences between layers. The slab's free faces can set its gap. The melt's height is fixed by an assumed volume for each oxide, which the added thickness mostly repeats.", "note": "This is one small glass. Its step scatters from glass to glass by 0.6 to 1.2 V, depending on the layer, so only the mean of many is a prediction. A state's shares are as the DFT code divides it among the atoms, and another division would give other shares.", "zero_of_the_shifts": "The blank only adds HfO₂ to HfO₂, which should shift nothing, yet its vacuum step lies 0.26 ± 0.05 V from that of the stack with no layer, for an unknown cause. So the zero of these shifts is unsure by about that much, and those from the blank were mostly more negative than the measured ones.", "threshold_shift_of_all_cells_V": {"mean": -0.89, "standard_error": 0.088, "cells": 121, "mean_from_the_stack_with_no_layer": -0.623}, "r2SCAN": {"vacuum_step_hafnia_less_silica_eV": -0.566, "slab_gap_eV": 3.752, "highest_filled_state_shares": {"O": 0.95, "Si": 0.0, "Hf": 0.01, "Sr": 0.03, "Sn": 0.02}, "lowest_empty_state_shares": {"O": 0.6, "Si": 0.04, "Hf": 0.09, "Sr": 0.05, "Sn": 0.21}, "threshold_shift_V": -1.052, "largest_force_left_eV_per_angstrom": 0.199, "dopants": {"Sn": {"effective_coordination_number": 5.07, "oxygen_bond_angstrom": 2.048, "share_of_its_oxygens_on_Si": 0.36, "share_of_its_oxygens_on_Hf": 0.55}, "Sr": {"effective_coordination_number": 5.46, "oxygen_bond_angstrom": 2.565, "share_of_its_oxygens_on_Si": 0.52, "share_of_its_oxygens_on_Hf": 0.48}}, "Si_O_Si_bridges": 45, "oxygens_on_one_Si": 7, "O_O_bonds": 0}, "structure_from_the_learned_potentials": {"cell_angstrom": [10.5, 10.5, 29.0], "elements": "O O O O Si O Si O O O O O Si O O Si Si Si O Si Si O O O Si O Si O O Si O O O Si O O O O O Si Si O O Si O O O O O Si Si O O O O O O Si Si O Si O O O Si Si O O Si O O Si O O Hf Hf O O O O O O O O O Hf Hf O Hf O Hf Hf Hf Hf O O Hf O Hf O O O O O O O O Hf Hf O Hf Hf Hf O O O Hf O O O O O O Hf O Hf O O O O O O Hf Hf O O O Hf O O O O Hf Hf Sr O O O Sr O O O Sr Sr Sr O O O Sr O Sn Sn", "tags": "101100001101111010111001000011101101111100010001011101000000111001010010112112121122211212111222212212111212222211222221211211111212212111122212111111111111111111", "positions_angstrom": [[3.432, 8.381, 10.214], [8.443, 6.073, 7.849], [4.603, 7.497, 12.656], [6.975, 7.679, 11.515], [9.724, 2.888, 8.33], [2.887, 0.908, 8.034], [4.263, 3.494, 7.002], [10.034, 6.24, 5.839], [0.848, 9.153, 10.134], [5.636, 9.982, 12.06], [4.219, 4.968, 6.335], [9.842, 6.713, 10.263], [3.538, 1.79, 9.307], [4.439, 5.821, 10.663], [9.628, 2.055, 14.663], [7.697, 0.242, 5.86], [2.639, 1.731, 12.264], [8.454, 5.959, 6.215], [7.118, 1.583, 11.192], [10.194, 1.624, 13.222], [4.669, 5.878, 12.306], [3.634, 6.554, 8.197], [2.22, 6.694, 6.033], [10.097, 8.799, 16.114], [1.938, 1.7, 6.948], [7.77, 4.581, 5.625], [6.352, 8.117, 6.119], [4.83, 7.526, 5.975], [7.763, 5.292, 10.295], [6.04, 0.427, 10.786], [9.367, 2.98, 12.166], [3.028, 2.708, 6.246], [8.927, 8.918, 9.126], [9.067, 5.682, 9.323], [8.655, 2.882, 7.142], [9.195, 1.971, 9.589], [3.719, 5.015, 13.238], [6.228, 5.408, 12.477], [2.588, 1.99, 10.63], [8.723, 1.891, 11.142], [7.491, 9.409, 8.503], [9.236, 10.458, 5.416], [0.541, 7.594, 7.934], [1.722, 9.654, 13.449], [6.641, 9.567, 5.387], [3.904, 3.24, 8.594], [10.012, 4.357, 8.965], [6.745, 9.863, 9.819], [6.643, 8.289, 7.702], [3.481, 6.753, 9.78], [7.498, 6.074, 11.702], [6.6, 8.522, 14.048], [7.672, 0.173, 7.494], [1.436, 8.362, 12.42], [0.144, 10.117, 7.701], [0.609, 8.67, 5.532], [5.844, 3.1, 6.831], [0.024, 8.908, 8.782], [0.727, 7.261, 6.333], [7.322, 1.73, 5.308], [1.94, 8.192, 10.869], [3.912, 2.319, 13.012], [1.966, 6.575, 10.508], [1.306, 0.767, 5.776], [0.179, 10.134, 6.071], [5.941, 8.45, 12.6], [0.671, 2.4, 7.749], [8.711, 6.206, 12.752], [3.73, 6.478, 6.6], [7.495, 7.1, 5.573], [4.841, 1.072, 9.936], [7.357, 3.101, 6.214], [10.219, 3.608, 18.092], [2.822, 6.659, 19.209], [7.419, 7.093, 23.264], [1.229, 7.368, 16.021], [8.106, 7.231, 17.975], [8.566, 1.844, 23.692], [7.193, 1.948, 18.858], [8.893, 3.595, 21.879], [2.548, 4.011, 18.491], [10.14, 8.814, 19.807], [3.316, 5.34, 23.69], [0.919, 3.591, 21.686], [0.88, 8.843, 23.645], [3.579, 8.565, 18.518], [0.973, 0.051, 19.495], [8.568, 8.842, 23.692], [0.962, 3.321, 19.551], [6.167, 3.596, 21.68], [3.887, 5.451, 17.954], [3.472, 2.277, 17.412], [6.162, 3.523, 19.579], [7.419, 3.594, 23.266], [3.322, 8.847, 23.689], [6.126, 8.845, 23.634], [4.758, 8.846, 22.159], [8.664, 4.765, 16.41], [10.01, 8.844, 22.17], [3.321, 1.844, 23.688], [0.328, 6.64, 17.736], [3.638, 3.594, 21.871], [10.362, 1.73, 20.149], [3.063, 6.978, 16.733], [4.765, 1.785, 15.823], [3.642, 7.094, 21.879], [2.172, 9.073, 14.874], [4.758, 1.846, 22.159], [7.422, 0.092, 23.266], [0.877, 1.845, 23.647], [10.01, 1.845, 22.171], [2.172, 3.592, 23.269], [6.121, 0.223, 19.282], [10.112, 0.269, 17.891], [8.891, 7.097, 21.874], [6.122, 5.344, 23.636], [2.172, 7.094, 23.27], [6.168, 7.092, 21.678], [0.921, 7.096, 21.685], [5.018, 5.378, 19.94], [3.642, 0.096, 21.872], [1.862, 9.384, 17.596], [4.984, 8.755, 20.02], [2.176, 0.093, 23.271], [4.507, 10.429, 18.004], [6.508, 7.136, 19.498], [2.161, 1.59, 18.954], [2.234, 8.968, 19.996], [4.962, 1.851, 20.067], [0.874, 5.348, 23.638], [7.532, 5.138, 19.388], [8.564, 5.346, 23.689], [4.755, 5.343, 22.161], [9.156, 5.384, 18.181], [6.126, 1.846, 23.633], [7.425, 9.094, 19.594], [10.476, 5.389, 20.027], [0.992, 7.214, 19.633], [1.892, 1.582, 16.183], [8.894, 0.094, 21.88], [0.92, 0.093, 21.69], [6.169, 0.093, 21.68], [8.721, 9.187, 18.002], [10.006, 5.347, 22.165], [7.518, 2.543, 16.357], [5.246, 7.175, 17.959], [0.394, 0.026, 13.856], [5.096, 3.686, 17.881], [0.605, 3.755, 15.825], [1.21, 2.306, 12.862], [7.212, 10.238, 17.275], [0.761, 6.024, 14.733], [5.317, 9.94, 15.716], [9.257, 8.628, 11.878], [7.429, 6.158, 14.98], [6.195, 4.141, 15.005], [9.46, 0.644, 11.981], [2.663, 0.098, 12.536], [0.395, 5.175, 12.306], [3.194, 3.992, 16.094], [0.766, 10.465, 16.22], [4.43, 3.487, 14.58]]}, "structure_after_r2SCAN": {"cell_angstrom": [10.5, 10.5, 29.0], "elements": "O O O O Si O Si O O O O O Si O O Si Si Si O Si Si O O O Si O Si O O Si O O O Si O O O O O Si Si O O Si O O O O O Si Si O O O O O O Si Si O Si O O O Si Si O O Si O O Si O O Hf Hf O O O O O O O O O Hf Hf O Hf O Hf Hf Hf Hf O O Hf O Hf O O O O O O O O Hf Hf O Hf Hf Hf O O O Hf O O O O O O Hf O Hf O O O O O O Hf Hf O O O Hf O O O O Hf Hf Sr O O O Sr O O O Sr Sr Sr O O O Sr O Sn Sn", "tags": "101100001101111010111001000011101101111100010001011101000000111001010010112112121122211212111222212212111212222211222221211211111212212111122212111111111111111111", "positions_angstrom": [[3.475, 8.33, 10.191], [8.443, 6.073, 7.849], [4.746, 7.498, 12.624], [7.103, 7.694, 11.386], [9.724, 2.888, 8.33], [2.887, 0.908, 8.034], [4.263, 3.494, 7.002], [10.034, 6.24, 5.839], [0.94, 9.184, 10.051], [5.664, 9.968, 12.044], [4.219, 4.968, 6.335], [9.886, 6.698, 10.234], [3.508, 1.802, 9.283], [4.5, 5.8, 10.632], [9.73, 1.564, 14.608], [7.697, 0.242, 5.86], [2.638, 1.722, 12.094], [8.454, 5.959, 6.215], [7.093, 1.573, 11.166], [10.251, 1.434, 13.058], [4.764, 5.875, 12.261], [3.634, 6.554, 8.197], [2.22, 6.694, 6.033], [10.076, 8.708, 15.315], [1.938, 1.7, 6.948], [7.77, 4.581, 5.625], [6.352, 8.117, 6.119], [4.83, 7.526, 5.975], [7.818, 5.256, 10.266], [6.006, 0.428, 10.764], [9.371, 2.792, 12.221], [3.028, 2.708, 6.246], [8.921, 8.903, 9.067], [9.094, 5.695, 9.297], [8.655, 2.882, 7.142], [9.198, 1.973, 9.587], [3.85, 5.02, 13.216], [6.323, 5.436, 12.407], [2.458, 2.055, 10.499], [8.702, 1.78, 11.116], [7.491, 9.409, 8.503], [9.236, 10.458, 5.416], [0.541, 7.594, 7.934], [1.97, 9.584, 13.206], [6.641, 9.567, 5.387], [3.904, 3.24, 8.594], [10.012, 4.357, 8.965], [6.658, 9.89, 9.752], [6.643, 8.289, 7.702], [3.531, 6.721, 9.766], [7.6, 6.107, 11.634], [6.841, 8.513, 13.868], [7.672, 0.173, 7.494], [1.555, 8.268, 12.304], [0.144, 10.117, 7.701], [0.609, 8.67, 5.532], [5.844, 3.1, 6.831], [0.024, 8.908, 8.782], [0.727, 7.261, 6.333], [7.322, 1.73, 5.308], [1.939, 8.132, 10.742], [3.929, 2.365, 12.733], [1.989, 6.513, 10.38], [1.306, 0.767, 5.776], [0.179, 10.134, 6.071], [6.083, 8.431, 12.458], [0.671, 2.4, 7.749], [8.751, 6.155, 12.748], [3.73, 6.478, 6.6], [7.495, 7.1, 5.573], [4.764, 1.095, 10.0], [7.357, 3.101, 6.214], [10.122, 3.334, 17.565], [2.671, 6.372, 18.733], [7.218, 6.795, 22.735], [1.194, 7.34, 15.585], [7.961, 6.954, 17.395], [8.366, 1.545, 23.163], [7.086, 1.622, 18.483], [8.692, 3.296, 21.35], [2.493, 3.669, 18.168], [9.94, 8.513, 19.3], [3.115, 5.041, 23.16], [0.718, 3.292, 21.157], [0.679, 8.544, 23.116], [3.377, 8.32, 17.997], [0.737, -0.241, 18.996], [8.367, 8.543, 23.163], [0.81, 3.003, 19.067], [5.966, 3.297, 21.15], [3.76, 5.17, 17.497], [3.432, 1.936, 17.21], [6.083, 3.238, 19.086], [7.218, 3.295, 22.736], [3.121, 8.548, 23.159], [5.925, 8.546, 23.104], [4.557, 8.547, 21.63], [8.726, 4.545, 15.87], [9.809, 8.545, 21.641], [3.12, 1.545, 23.159], [0.207, 6.47, 17.2], [3.437, 3.295, 21.342], [10.132, 1.445, 19.618], [2.975, 6.926, 16.36], [4.588, 1.582, 15.496], [3.442, 6.796, 21.35], [2.504, 9.037, 14.589], [4.557, 1.547, 21.63], [7.221, -0.206, 22.736], [0.676, 1.546, 23.118], [9.809, 1.546, 21.642], [1.971, 3.294, 22.74], [5.931, -0.089, 18.806], [9.813, 0.005, 17.394], [8.69, 6.798, 21.345], [5.921, 5.046, 23.107], [1.971, 6.795, 22.741], [5.968, 6.794, 21.148], [0.72, 6.798, 21.156], [4.903, 5.108, 19.457], [3.441, -0.202, 21.343], [1.578, 9.21, 17.117], [4.816, 8.458, 19.462], [1.975, -0.206, 22.742], [4.261, 10.219, 17.54], [6.341, 6.781, 18.998], [1.979, 1.264, 18.606], [2.038, 8.675, 19.47], [4.733, 1.589, 19.46], [0.673, 5.049, 23.108], [7.421, 4.85, 18.813], [8.363, 5.048, 23.16], [4.554, 5.044, 21.632], [9.098, 5.145, 17.661], [5.925, 1.548, 23.103], [7.264, 8.761, 19.17], [10.322, 5.104, 19.486], [0.856, 6.935, 19.134], [1.828, 1.468, 15.927], [8.694, -0.205, 21.35], [0.719, -0.206, 21.161], [5.968, -0.206, 21.15], [8.484, 8.891, 17.616], [9.805, 5.048, 21.636], [7.687, 2.22, 16.051], [5.172, 6.794, 17.424], [0.586, -0.108, 13.538], [5.026, 3.438, 17.431], [0.687, 3.681, 15.394], [1.227, 2.228, 12.789], [6.951, 9.939, 16.906], [0.815, 5.984, 14.293], [5.046, 9.783, 15.23], [9.285, 8.571, 12.912], [7.16, 5.951, 14.876], [6.309, 3.756, 14.712], [9.427, 0.483, 11.876], [2.792, 0.089, 12.256], [0.378, 5.144, 12.006], [3.159, 3.961, 15.783], [0.529, 10.488, 15.776], [4.463, 3.342, 14.4]]}, "run_times": ["melt and quench of 2 cells with the learned potential PET-MAD, 64 runs (162 atoms): 2,131 to 4,715 s each on 4 vCPUs (AMD EPYC, Intel Xeon).", "r²SCAN relaxation, 127 runs (162 atoms): 116 to 2,075 s each on 16 vCPUs (AMD EPYC, Intel Xeon).", "HSE06 single point, 3 runs (162 atoms): 518 to 958 s each on 16 vCPUs (AMD EPYC)."]}